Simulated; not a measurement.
{"formula": "TaW3B4", "space_group": "Pmm2", "property": "electric field gradients and quadrupole couplings", "method": {"name": "r²SCAN", "program": "dft", "known_error": "In our tests on 74 crystals, 83 quadrupole couplings of various elements lay typically 10% from the measured ones, and within 25% four times in five, though small ones can be far off."}, "notes": ["The gradients are for atoms at rest. Vzz is the tensor's principal value of largest size. A coupling is the size of eQVzz/h, for the isotope's tabulated quadrupole moment Q (Stone, IAEA, INDC(NDS)-0833, 2021). A site's number counts its element's sites in the structure's order.", "Spin–orbit coupling is left out, which can move the gradients at and beside Ta and W. In our tests it moved some heavy elements' by next to nothing, and Bi's in Bi₂Se₃ by over half.", "We haven't compared a gradient at W1, W2 and W3 with measurement, so the known error doesn't cover it."], "caution": "Some of these results are doubtful; see the notes after them.", "values": {"sites": {"Ta": {"Vzz_1e21_V_per_m2": -2.2, "asymmetry": 0.55, "isotope": "181Ta", "quadrupole_coupling_size_MHz": 168, "highest_NQR_line_MHz": 34.9}, "W1": {"Vzz_1e21_V_per_m2": 6.45, "asymmetry": 0.74}, "W2": {"Vzz_1e21_V_per_m2": -6.44, "asymmetry": 0.71}, "W3": {"Vzz_1e21_V_per_m2": 4.38, "asymmetry": 0.63}, "B1": {"Vzz_1e21_V_per_m2": -0.2, "asymmetry": 0.11, "Vzz_axis": "along b", "isotope": "11B", "quadrupole_coupling_size_MHz": 0.199, "highest_NQR_line_MHz": 0.1}, "B2": {"Vzz_1e21_V_per_m2": -0.26, "asymmetry": 0.55, "Vzz_axis": "along b", "isotope": "11B", "quadrupole_coupling_size_MHz": 0.255, "highest_NQR_line_MHz": 0.134}, "B3": {"Vzz_1e21_V_per_m2": -0.25, "asymmetry": 0.14, "Vzz_axis": "along b", "isotope": "11B", "quadrupole_coupling_size_MHz": 0.244, "highest_NQR_line_MHz": 0.122}, "B4": {"Vzz_1e21_V_per_m2": 0.38, "asymmetry": 0.88, "Vzz_axis": "along c", "isotope": "11B", "quadrupole_coupling_size_MHz": 0.374, "highest_NQR_line_MHz": 0.209}}}, "structure": {"cell": {"a": 3.097, "b": 3.194, "c": 8.529}, "sites": [["Ta", "1a", 0, 0, 0], ["W", "1b", 0, 0.5, 0.5003], ["W", "1c", 0.5, 0, 0.2927], ["W", "1d", 0.5, 0.5, 0.7864], ["B", "1a", 0, 0, 0.705], ["B", "1b", 0, 0.5, 0.2077], ["B", "1c", 0.5, 0, 0.5823], ["B", "1d", 0.5, 0.5, 0.0894]], "relaxed_in": "r²SCAN", "starting_structure": "a calculated one from the Materials Project"}, "ground_state": {"method": "r²SCAN", "program": "dft", "energy_above_hull_meV_per_atom": 11, "magnetic_order": "none"}, "notes_on_the_results": {"notes": ["By Löwdin's projections, B2's p orbital along the axis of Vzz holds 0.94 electrons, and the two across it 0.87 each on average; B3's p orbital along the axis of Vzz holds 0.93 electrons, and the two across it 0.87 each on average; B4's p orbital along the axis of Vzz holds 0.89 electrons, and the two across it 0.90 each on average. These counts move charge from anions to cations, so they compare only between sites with like neighbours, and to about 0.03 electron. In our tests an imbalance of under 0.2 electron followed the gradient poorly.", "At Ta, W1, W2 and W3, a coarser mesh of k-points may change the gradient by up to a quarter, or by 0.04 × 10²¹ V/m² where it is small.", "Where the asymmetry is near 1, Vzz's sign and axis say little."]}, "run_times": {"this_property": ["r²SCAN single point with electric field gradients, 2 runs (8 atoms): 9 s (2,244 k-points) and 16 s (4,522 k-points) on 16 vCPUs (AMD EPYC).", "r²SCAN single point (8 atoms, 968 k-points): 25 s on 4 vCPUs (AMD EPYC).", "Together these used 8.3 vCPU-minutes."]}}